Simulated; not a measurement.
{"formula": "AgAu9Sn2", "space_group": "P-1", "property": "orbital make-up of the electronic states", "method": {"name": "r²SCAN, with Löwdin's projections of the states", "program": "our DFT code", "known_error": "In our tests on 61 crystals, our DFT code and VASP agreed within 0.05 eV on a centre and 1 point on a share nine times in ten, but another choice of orbitals often changes a share by 10 to 60% of itself, and typically moves a centre by 0.1 eV, or by 0.3 for an early metal's d and 0.7 for a metal's p."}, "notes": ["Our DFT code projects the states on free atoms' orbitals, made orthogonal by Löwdin's method, and our own script averages over energy, so counts and shares are approximate.", "A shell's centre is the mean energy of the middle 80% of its filled states, over all its element's atoms, and its marks are the means around their 10% and 90% points. Its count includes its share of the bonds, so a formally empty shell has one too.", "Energies are from the Fermi level, and states are counted down to −12 eV, or −17 for Sn 5s and Sn 5p. A shell may have gaps between its marks, so its centre is a mean and needn't be a level. Weight in a distant band can pull a mark far out, and the centre too.", "Densities of states are of both spins, and are converged to about 5%, except beside narrow peaks and in dips. Those at the Fermi level are averaged over about 0.1 eV, so beside a steep edge they take in its tail.", "These states are calculated without spin–orbit coupling, which would split Au 5d and Sn 5p."], "caution": "Some of these results are doubtful; see the notes after them.", "values": {"filled_shells": {"Ag 4d": {"electrons_per_atom": 9.9, "centre_eV": -4.46, "lower_mark_eV": -6.0, "upper_mark_eV": -2.9}, "Au 5d": {"electrons_per_atom": 9.7, "centre_eV": -4.31, "lower_mark_eV": -6.1, "upper_mark_eV": -2.5}, "Sn 5s": {"electrons_per_atom": 1.7, "centre_eV": -7.09, "lower_mark_eV": -9.6, "upper_mark_eV": -1.6}, "Sn 5p": {"electrons_per_atom": 2.6, "centre_eV": -3.57, "lower_mark_eV": -6.7, "upper_mark_eV": -0.4}}, "states_at_the_fermi_level_per_eV_per_atom": 0.31, "mean_states_per_eV_per_atom_in_ranges_from_the_fermi_level": {"−1.5 to 0 eV": 0.34, "−0.3 to 0 eV": 0.34, "0 to 0.3 eV": 0.27, "0 to 1.5 eV": 0.3}, "shares_at_the_fermi_level_percent": {"Sn 5p": 30, "Au 5d": 21, "Sn 5s": 4, "Ag 4d": 1, "the rest": 43}, "states_at_the_fermi_level_per_eV_per_atom_of_its_element": {"Ag 4d": 0.043, "Au 5d": 0.088, "Sn 5s": 0.076, "Sn 5p": 0.55}}, "structure": {"cell": {"a": 5.455, "b": 6.85, "c": 7.326, "alpha": 67.15, "beta": 85.86, "gamma": 76.98}, "sites": [["Ag", "1a", 0, 0, 0], ["Au", "1d", 0.5, 0, 0], ["Au", "2i", 0.1383, 0.4067, 0.828], ["Au", "2i", 0.2018, 0.194, 0.2363], ["Au", "2i", 0.2239, 0.7715, 0.5062], ["Au", "2i", 0.2832, 0.0998, 0.6346], ["Sn", "2i", 0.3707, 0.5437, 0.2668]], "relaxed_in": "r²SCAN", "starting_structure": "a calculated one from the Alexandria database"}, "ground_state": {"method": "r²SCAN", "program": "our DFT code", "energy_above_hull_meV_per_atom": 85, "magnetic_order": "none"}, "notes_on_the_results": {"notes": ["Within 1.5 eV of the Fermi level the density of states, per eV and atom and averaged over about 0.1 eV, is highest (0.36) at the lower end of that range. Within 1.5 eV of the Fermi level it is lowest (0.26) at +0.15 eV.", "The rest of the states lies in shells that aren't named, such as most elements' outer s, or in no orbital, as between the atoms. At the Fermi level it is so large that the named shells are a poor description. Most metals' empty p shells aren't projected on, so their neighbours' counts and shares take in part of that weight."]}, "run_times": {"this_property": ["Our DFT code, r²SCAN single point with density of states (12 atoms, 252 k-points, 1,430-point k-mesh for the density of states): 3.1 min on 16 vCPUs (Intel Xeon)."]}}